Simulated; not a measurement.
{"property": "capture of carriers at a defect's level", "host": "Hf₀.₅Zr₀.₅O₂ in hafnia's polar orthorhombic form, with Hf and Zr in alternate (001) planes", "formula": "HfZrO4", "space_group": "Pc", "defect": "Ga on a site of Hf next to N on a site of O", "symbol": "Ga_Hf–N_O", "level": "(-1/-2)", "lies_on": "site 4 of O's 4 kinds (2 Hf and 2 Zr at a mean 2.19 Å in the crystal)", "method": "Every value is calculated by DFT, and not measured, in our plane-wave PAW DFT code. Each is under its method's name: the screened hybrid HSE06; DD-r²SCAN, which is r²SCAN with a share of 1/ε∞ = 0.205 of unscreened exact exchange; the middle-range hybrid HISS; or plain r²SCAN, whose gap is too narrow. The cell has 144 sites, on r²SCAN's lattice, with one mean-value k-point and smooth cutoffs centred on 510 eV (HSE06 and HISS) and 540 eV (DD-r²SCAN and r²SCAN). Each charge's start came from a search of many sites, shapes and spins in r²SCAN and HSE06, on an earlier build. HSE06 relaxed those starts. To find two states that a downhill path joins, one charge's structure is then given the other charge and relaxed. Each method relaxed both states at those spins, and followed each along the line through the minima, with closed shells kept unpolarised. Lower electronic states were searched for at both minima's structures, and not at the other points. The points take a looser SCF tolerance than the default, which moved a test's energy by under 0.2 meV. Where the carrier leaves its orbital on the defect, the difference of the two curves is extended as a straight line. Levels have Kumagai and Oba's correction (Phys. Rev. B 89, 195205), and count from that method's own band edges. The ions beyond the cell are added, as a second vibration that a point charge displaces, to the relaxation energies, Huang–Rhys factors, light, barriers and cross-sections. Cross-sections follow Alkauskas, Yan and Van de Walle (Phys. Rev. B 90, 075202), on each method's anharmonic curves. All take HSE06's electron–phonon coupling with the bands within 26 meV of the edge, uncorrected for the cell's charge, and a point charge's Sommerfeld factor at HSE06's harmonic mean mass. That analysis is by our own code. There is no spin–orbit coupling, dispersion term, vibrational entropy or narrowing of the gap by vibrations.", "lab_check": {"result": "This kind missed most of the marks that were set before it was compared with measurements. Only its levels passed. The figures are HSE06's, mostly for Si, Ge and GaN, and no gate oxide or silicon nitride was checked.", "levels": "Passed in HSE06 and DD-r²SCAN, and missed in the other two. 55 of 57 were found, and missed by 0.13 eV on average (10% of the gap), and by up to 0.67. DD-r²SCAN's missed by 0.13, HISS's by 0.18 and r²SCAN's by 0.28. Differences within a host missed by 0.14 eV, which is 90% of their mean size, though those over 0.2 eV had the right sign in 93% of pairs. The only three in oxides (Ga₂O₃ and ZnO) were all about 0.4 eV too shallow (34 to 71% of their depth). HSE06's gaps of GaN and AlN are 8% too narrow, and the other hybrids' 5 to 16% too wide. Oxides' gaps may be further off.", "relaxation_energies": "Missed. 20 were too large by 0.17 eV on average (53% of the measured mean), as an offset and not a factor, and the other hybrids' were larger still. In GaN about 0.07 eV of that comes from how the measured ones are defined. Changes within a host were good to 28%, and those over 0.1 eV had the right sign in 96% of pairs. Ten phonon energies were 37% too low, largely as they leave out the ions beyond the cell.", "light": "Missed. All 16 energies were too low, by 0.45 eV on average (17%; DD-r²SCAN's missed by 12% and HISS's by 11%) and by up to 1.3 in ZnO, though changes over 0.2 eV within a host all had the right sign. Ten widths in GaN were within 11% on average, but their order was unreliable.", "cross_sections": "Missed badly. 30 of 44 got a value. The 16 that release under three times their relaxation energy were off by a median factor of 10, and by up to 10⁵. The other 14 were off by a median factor of about 6,000, and by up to 10¹⁰ or more, nearly all too low, as were all 7 at attractive centres.", "barriers": "Missed. The cross-sections' own had a value for only 11, which missed by 0.02 eV on average, or as much as their size. Of the 16 classical barriers on the curves, 8 were under 0.1 eV, and the rest were 0.12 to 2.3 eV. So a high barrier or a small cross-section here doesn't show that the real capture is slow."}, "known_error": "A random sample, of 69 levels of 25 defects, was repeated in HSE06 in a cell about twice as large, at one k-point. In gaps over 2 eV the levels moved by 0.3% of the gap on average, the relaxation energies by 1.5% of their mean and the barriers by 5% of theirs. In narrower gaps those were 1.3%, 7% and 27%, the last mostly in a few cases. Cross-sections typically moved under twofold, but at worst by over 10⁵ (in Ge). By the later, fuller set of those repeats, about one in nine distances between the minima, and one in seven Huang–Rhys factors, moved by 10% or more. Searching 26 crossings in all coordinates changed their barriers by about 20% of their mean, and lowered 5 by over 0.1 eV. In a small cell, VASP's HSE06 repeated 172 sums of the two relaxation energies to 0.3% of their mean in the wider gaps, and to 0.5% in the narrower. In one more it ended in another electronic state, and was 55% higher. A barrier that rests on an extended curve is rough. Searching 61 defects again, with three times the random moves, found a lower state at 7 of their 183 stable charges (4%).", "definitions": "Q is the mass-weighted distance along the straight line from the higher charge's minimum (x = 0) to the lower's (x = 1). A charge's relaxation energy is its energy at the other's structure above its own minimum. Its phonon energy is from the cell's curvature along Q about that minimum, and its Huang–Rhys factor counts the phonons in its relaxation. A barrier on the curves is the least classical energy at which the two states meet, with the carrier at its band's edge. Tunnelling or a crossing off the line can make a real activation energy far lower, and a repulsive centre's field adds to it. Marcus's is (released − λ)²/4λ, for the mean relaxation energy λ, where the two are within twofold. A capture is inverted if it releases more than the final charge's relaxation energy. Light's energies are vertical ones, between the level and that band's edge. They're given where they lie in the gap and both charges keep the carrier on the defect, and don't show that it glows. A width is at half height, for a Gaussian. It takes one vibration along the line for all those in the cell, and so is narrower than they would give wherever soft and stiff ones both take part. A cross-section is for direct capture by many phonons alone, into one final structure, and is the coefficient over √(3kT/m), with the density-of-states mass. It leaves out capture through excited or hydrogen-like states, other vibrations, Auger capture and light, so a real one can be far larger. The carrier is taken to be in its band, though many oxides trap holes by themselves. A host's atom between the sites, with an empty site beside it, has sometimes just swung aside by about 1 Å, with its bonds whole. A small v is a vacancy.", "notes_with_values_in_HSE06_unless_they_name_another_method": ["In this host HSE06 traps a hole with no defect, about 0.35 eV from its band's edge. So a defect binds one only by as much as its level is deeper than that.", "Some of these results are doubtful; see the notes after them."], "band_gap_eV": {"HSE06": 5.62, "DD-r²SCAN": 6.33, "HISS": 6.49, "r²SCAN": 4.47}, "level_above_valence_band_eV": {"HSE06": 1.94, "DD-r²SCAN": 2.41, "HISS": 2.62, "r²SCAN": 1.27}, "distance_between_the_minima_u½Å": {"HSE06": 3.56, "DD-r²SCAN": 3.68, "HISS": 3.16, "r²SCAN": 3.4}, "longest_move_of_an_atom_Å": {"HSE06": 0.22, "DD-r²SCAN": 0.24, "HISS": 0.16, "r²SCAN": 0.2}, "part_of_each_relaxation_energy_from_ions_beyond_the_cell_eV": 0.29, "states": [{"charge": -1, "net_spin_μB": 1, "structure_in_HSE06": "One Ga lies on a 7-fold site of Hf, with 5 O at 1.93 to 2.39 Å and 1 N at 1.96 Å. One N lies on a 4-fold site of O, with 1 Ga at 1.96 Å, 2 Zr at 2.27 to 2.36 Å, 1 Hf at 2.39 Å and 7 O at 2.50 to 2.83 Å. Those two atoms are 1.96 Å apart.", "relaxation_energy_eV": {"HSE06": 1.23, "DD-r²SCAN": 1.29, "HISS": 1.37, "r²SCAN": 1.06}, "phonon_energy_meV": {"HSE06": 25, "DD-r²SCAN": 25, "HISS": 30, "r²SCAN": 25}, "Huang_Rhys_factor": {"HSE06": 40.0, "DD-r²SCAN": 43.0, "HISS": 40.0, "r²SCAN": 34.0}}, {"charge": -2, "net_spin_μB": 0, "structure_in_HSE06": "One Ga lies 0.38 Å from a 7-fold site of Hf, with 4 O at 1.93 to 2.31 Å and 1 N at 1.94 Å. One N lies on a 4-fold site of O, with 1 Ga at 1.94 Å, 2 Zr at 2.13 to 2.23 Å, 1 Hf at 2.19 Å and 5 O at 2.64 to 2.74 Å. Those two atoms are 1.94 Å apart.", "relaxation_energy_eV": {"HSE06": 1.32, "DD-r²SCAN": 1.37, "HISS": 1.41, "r²SCAN": 1.2}, "phonon_energy_meV": {"HSE06": 27, "DD-r²SCAN": 27, "HISS": 32, "r²SCAN": 27}, "Huang_Rhys_factor": {"HSE06": 41.0, "DD-r²SCAN": 44.0, "HISS": 39.0, "r²SCAN": 38.0}}], "electron_capture": {"reaction": "Ga_Hf–N_O(-1) + e⁻ → Ga_Hf–N_O(-2)", "centre": "repulsive", "energy_released_eV": {"HSE06": 3.68, "DD-r²SCAN": 3.92, "HISS": 3.88, "r²SCAN": 3.2}, "Marcus's_barrier_eV": {"HSE06": 1.13, "DD-r²SCAN": 1.27, "HISS": 1.11, "r²SCAN": 0.95}, "emitted_light_eV": {"HSE06": 2.36, "DD-r²SCAN": 2.55, "HISS": 2.46, "r²SCAN": 2.0}, "its_width_at_0_K_eV": {"HSE06": 0.53, "DD-r²SCAN": 0.53, "HISS": 0.56, "r²SCAN": 0.51}, "absorbed_light_that_frees_the_carrier_eV": {"HSE06": 4.9, "DD-r²SCAN": 5.21, "HISS": 5.25, "r²SCAN": 4.26}, "direct_multiphonon_cross_section_at_300_K_cm²": {"HSE06": "under 1e-24", "DD-r²SCAN": "under 1e-24", "HISS": "under 1e-24", "r²SCAN": "under 1e-24"}, "in_HSE06": {"coupling_eV_per_u½Å": 0.011, "coupling_taken_at": "Ga_Hf–N_O(-2)", "Sommerfeld_factor_at_300_K": 0.015}}, "hole_capture": {"reaction": "Ga_Hf–N_O(-2) + h⁺ → Ga_Hf–N_O(-1)", "centre": "attractive", "energy_released_eV": {"HSE06": 1.94, "DD-r²SCAN": 2.41, "HISS": 2.62, "r²SCAN": 1.27}, "barrier_rests_on_an_extended_curve_in": "DD-r²SCAN, HISS and r²SCAN", "barrier_on_the_curves_eV": {"r²SCAN": 0.01}, "Marcus's_barrier_eV": {"HSE06": 0.09, "DD-r²SCAN": 0.22, "HISS": 0.27, "r²SCAN": 0.0}, "emitted_light_eV": {"HSE06": 0.72, "DD-r²SCAN": 1.12, "HISS": 1.25, "r²SCAN": 0.21}, "its_width_at_0_K_eV": {"HSE06": 0.5, "DD-r²SCAN": 0.51, "HISS": 0.55}, "absorbed_light_that_frees_the_carrier_eV": {"HSE06": 3.26, "DD-r²SCAN": 3.78, "HISS": 4.03, "r²SCAN": 2.47}, "doubts_on_the_cross_section": "An attractive centre often captures much faster through its hydrogen-like states.", "direct_multiphonon_cross_section_at_300_K_cm²": {"HSE06": 7e-17, "DD-r²SCAN": 1.1e-18, "HISS": 5.1e-19, "r²SCAN": 1.4e-15}, "its_range_among_the_hybrids_in_decades": 2.1, "in_HSE06": {"coupling_eV_per_u½Å": 0.0016, "coupling_taken_at": "Ga_Hf–N_O(-1)", "Sommerfeld_factor_at_300_K": 18.0, "coefficient_at_300_K_cm³_per_s": 5.2e-10, "cross_section_cm²": {"150 K": 6.1e-17, "450 K": 9.1e-17}, "its_activation_energy_near_300_K_eV": 0.01}}, "agreement_between_methods": {"the_level_lies": {"in the gap's lower half": "HSE06, DD-r²SCAN, HISS and r²SCAN"}, "the_lower_barrier_on_the_curves_is": {"the hole's": "HSE06, DD-r²SCAN, HISS and r²SCAN"}, "the_electron's_capture_is": {"inverted": "HSE06, DD-r²SCAN, HISS and r²SCAN"}, "the_hole's_capture_is": {"inverted": "HSE06, DD-r²SCAN, HISS and r²SCAN"}, "range_of_λ_among_the_hybrids_as_percent_of_its_mean": 9}, "atoms_in_HSE06": {"orbital_that_takes_the_carrier": "By Löwdin's projections at x = 0.5 and one k-point, which can make like atoms differ, it has 62% on N1 (mostly p), 6% on Zr1 (mostly d), 6% on O6 (mostly p) and 5% on Hf1 (mostly d), and 2% on the half of the atoms that is furthest from the defect.", "bonds_and_near_distances_that_change_most_Å_from_-1_to_-2": ["O4–Ga1 2.250 → 2.619", "Hf1–N1 2.393 → 2.189", "Zr1–N1 2.271 → 2.132", "Zr2–N1 2.360 → 2.225", "Hf1–O9 2.008 → 2.115", "Hf2–O4 2.244 → 2.144"], "columns": "atom | place at x = 0, in Å from the defect's middle | move to x = 1, in Å | moments at x = 0 and 1, in μB | Bader charges likewise", "nearest_atoms": ["Ga1 | 0.67 0.52 -0.49 | -0.12 0.01 0.16 | 0.01 0.00 | 1.97 1.94", "N1 | -0.67 -0.52 0.49 | -0.08 -0.10 0.05 | 0.69 0.00 | -1.26 -1.69", "O1 | -0.30 1.95 -1.33 | -0.01 0.00 0.04 | 0.00 0.00 | -1.36 -1.36", "O2 | 1.14 1.33 1.26 | 0.00 0.03 0.05 | 0.02 0.00 | -1.35 -1.36", "O3 | 2.29 1.33 -1.31 | -0.05 -0.07 0.04 | 0.00 0.00 | -1.36 -1.36", "O4 | 1.60 -1.03 -1.83 | 0.11 -0.16 -0.10 | 0.00 0.00 | -1.38 -1.37", "Zr1 | 0.31 -2.04 1.86 | -0.06 0.07 -0.02 | 0.04 0.00 | 2.70 2.67", "Zr2 | -2.38 0.33 1.88 | 0.06 -0.06 -0.03 | 0.02 0.00 | 2.71 2.68", "O5 | 1.94 -1.09 0.74 | -0.02 0.06 -0.05 | 0.00 0.00 | -1.36 -1.36", "Hf1 | -2.09 -2.10 -0.61 | 0.09 0.10 0.00 | 0.05 0.00 | 2.75 2.74", "O6 | -1.16 -0.86 -1.94 | 0.03 0.00 -0.12 | 0.07 0.00 | -1.31 -1.34", "O7 | -0.98 -0.68 3.10 | -0.01 -0.01 0.09 | 0.03 0.00 | -1.39 -1.39", "O8 | -1.50 -3.02 1.19 | -0.01 -0.04 0.00 | 0.00 0.00 | -1.38 -1.37", "Hf2 | 3.19 -2.03 -0.61 | 0.00 0.00 -0.01 | 0.00 0.00 | 2.77 2.77", "O9 | -2.96 -3.75 -1.37 | 0.01 0.00 0.03 | 0.01 0.00 | -1.37 -1.39"]}, "curves_in_HSE06": {"columns": "x | Q in u½Å | the cell's energy in eV above its own minimum, of Ga_Hf–N_O(-1) | of Ga_Hf–N_O(-2). Brackets mark a point that the curve leaves out, as one charge's electrons are changing their state there or before it, and a dash one that wasn't obtained.", "points": ["-1.46 | -5.20 | 2.660 | 6.358", "-1.12 | -4.00 | 1.439 | 4.601", "-0.76 | -2.72 | 0.622 | 3.146", "-0.38 | -1.36 | 0.148 | 1.941", "0.00 | 0.00 | 0.000 | 1.034", "0.25 | 0.89 | 0.060 | 0.591", "0.50 | 1.78 | 0.239 | 0.268", "0.75 | 2.67 | 0.533 | 0.068", "1.00 | 3.56 | 0.940 | 0.000", "1.36 | 4.84 | 1.699 | 0.150", "1.71 | 6.10 | (2.365) | 0.614", "2.06 | 7.35 | – | 1.414", "2.42 | 8.62 | – | 2.614"]}, "host_crystal": {"primitive_cell_Å": ["0.0000 5.0511 0.0000", "-0.0077 0.0000 5.0781", "5.2654 0.0000 -0.0080"], "supercell_matrix": [[-2, 1, -1], [1, -2, -1], [-1, -2, 1]], "nearest_image_Å": 12.5, "means_over_directions_in_r²SCAN": {"optical_permittivity": 4.88, "static_permittivity": 23.6, "mean_longitudinal_optical_phonon_meV": 83}, "masses_of_one_band_and_valley_in_HSE06": {"electron": {"density_of_states": 1.8, "harmonic_mean": 1.8}, "hole": {"density_of_states": 2.5, "harmonic_mean": 1.7}}}, "notes_on_the_results": {"notes_with_values_in_HSE06_unless_they_name_another_method": ["This Ga_Hf–N_O(-1) lies 0.39 eV above the lowest that was found at that charge, which lies on site 2 of O's 4 kinds (2 Hf and 1 Zr at a mean 2.11 Å in the crystal). The level between the two charges' lowest states, which needs a change of site, is at 2.33 eV from the valence band's edge.", "Ga_Hf–N_O(-1) is never the lowest charge (a negative U), by at least 0.03 eV: +1 and -2 are equal at 2.36 eV from the valence band's edge, though their lowest states and its own aren't all on one kind of site."]}, "run_times": ["HSE06 relaxation and search for lower electronic states in our DFT code, 4 runs (144 atoms): 31 to 44 s each on one H100.", "HSE06 in our DFT code: both charges' relaxations, the points of both curves, and the searches for lower electronic states (144 atoms): 286 s on one H100.", "HSE06 relaxation of the perfect supercell, and band edges in the primitive cell, in our DFT code (144 atoms): 24 s on one H200.", "HSE06 electron–phonon couplings with the band edges in our DFT code (144 atoms): 144 s on one H100.", "DD-r²SCAN in our DFT code: both charges' relaxations, the points of both curves, and the searches for lower electronic states (144 atoms): 291 s on one H100.", "DD-r²SCAN relaxation of the perfect supercell, and band edges in the primitive cell, in our DFT code (144 atoms): 24 s on one H200.", "HISS in our DFT code: both charges' relaxations, the points of both curves, and the searches for lower electronic states (144 atoms): 301 s on one H100.", "HISS relaxation of the perfect supercell, and band edges in the primitive cell, in our DFT code (144 atoms): 34 s on one H200.", "r²SCAN in our DFT code: both charges' relaxations, the points of both curves, and the searches for lower electronic states (144 atoms): 1,207 s on 32 vCPUs (AMD EPYC 9755).", "r²SCAN relaxation of the perfect supercell, and band edges in the primitive cell, in our DFT code (144 atoms): 17 s on 32 vCPUs (AMD EPYC)."]}